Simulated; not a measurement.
{"formula": "PtRhSnO6", "space_group": "P4_2nm", "property": "altermagnetism and spin splitting", "method": {"name": "r²SCAN", "program": "dft", "known_error": "Its classing of a given order agreed with a second analysis for all 137 antiferromagnets in our tests, so it is as sure as the calculated order and structure."}, "notes": ["These values belong to the calculated collinear order, which may well not be the real one, and another order would have others.", "The values leave out spin–orbit coupling.", "The remaining notes are on the crystal's structure and ground state.", "The magnetic orders were compared without spin–orbit coupling, which is strong on Rh, and can change which is lowest.", "r²SCAN can choose the wrong magnetic order, or give one to a crystal that really has none."], "caution": "The crystal's structure or ground state is in some doubt; see the notes after the results.", "structure": {"cell": {"a": 4.592, "c": 9.511}, "sites": [["Pt", "2a", 0, 0, 0], ["Rh", "2a", 0, 0, 0.3359], ["Sn", "2a", 0, 0, 0.6669], ["O", "4c", 0.1866, 0.1866, 0.1681], ["O", "4c", 0.1942, 0.1942, 0.4991], ["O", "4c", 0.1967, 0.1967, 0.8362]], "relaxed_in": "r²SCAN", "starting_structure": "a calculated one from the Alexandria database"}, "values": {"is_altermagnet": false, "largest_spin_moment_within_a_sphere_μB": 0.4, "best_other_order_less_best_altermagnet_meV_per_magnetic_atom": -6.1}, "ground_state": {"method": "r²SCAN", "program": "dft", "energy_above_hull_meV_per_atom": 48, "magnetic_order": "antiferromagnetic", "kind_of_order_is_decided_in_this_method": false}, "notes_on_the_results": {"notes": ["In the calculated order, spins are opposed in all of the Rh–Rh pairs at 4.59 Å and in half at 5.76 Å. The real crystal's pattern can be another.", "It isn't an altermagnet, since a translation takes one spin's atoms to the other's, which makes the two spins' bands the same at every k-point. Of the orders that were searched, the best altermagnet lies 6.1 meV per Rh higher.", "The remaining notes are on the crystal's structure and ground state.", "The magnetic order is undecided, since the lowest states are too close to rank with confidence.", "The gap depends on the order: in r²SCAN and on the same k-points, another state, with a net moment of 1.0 μB per formula unit, has a gap that is 0.12 eV narrower.", "The ground state's band edges weren't searched for again with spin–orbit coupling, so its gap with that may be too wide.", "Without a U, the gap in r²SCAN of a compound with moments on an open d shell can be several times too narrow."]}}